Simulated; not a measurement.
{"formula": "Ta4CoP", "space_group": "P4/mcc", "property": "relaxed structure and formation energy", "method": {"name": "r²SCAN", "program": "our DFT code", "known_error": "On alloys and other crystals with few anions or none in our tests, it missed measured formation enthalpies by 0.05 eV per atom and volumes by 1.5% on average. Its competing phases and elements may have used one too. Put on one zero, their energies agreed within 0.13 meV per atom in nine of ten, but about one magnetic run in fifty ended in another state."}, "notes": ["A learned potential took the relaxation's first steps, and DFT finished it. No distortion of lower symmetry was looked for, except any that an order of spins or orbitals brings, so the crystal may be unstable against one.", "The values with spin–orbit coupling rest on a further run, with no atom moved. All the others leave it out. In our tests on six compounds, our DFT code and VASP differed by 0.01 eV per atom on average in the coupling's effect on the formation energy.", "The hull is built from a list of measured and predicted phases of these elements, in the same method. Most of those were relaxed by a learned potential and then loosely by DFT, which in a few left the potential's cell as it was.", "In our tests the cohesive energies of 22 transition metals missed by 0.4 eV per atom on average, and a compound carries its elements' errors in proportion.", "The states at the Fermi level are averaged over about 0.1 eV.", "A real form can lie above another if it is made at high pressure or temperature. DFT can also misrank two forms, as r²SCAN puts rutile above anatase, and hcp Co above bcc.", "r²SCAN puts the magnetic metals Cr, Fe and Co too low in energy beside many of their compounds, so one that has been made can seem unstable, most of all where that element is among its competing phases. In our tests, the formation energies of CoSb, Co₂P, Zr₂Co, HfCo₂, FeGe, FeSi and Cr₃Si lay about 0.1 to 0.2 eV per atom above measured ones, but those of Pt's alloys with Cr or Fe (CrPt₃, FePt, FePt₃ and Fe₃Pt) lay about as far below."], "values": {"formation_energy_eV_per_atom": -0.477, "energy_above_hull_meV_per_atom": 109, "cohesive_energy_eV_per_atom": 7.13, "band_gap_eV": 0.0, "states_at_fermi_level_per_eV_per_atom": 0.48, "unenhanced_sommerfeld_coefficient_mJ_per_K2_per_mol_of_atoms": 1.14, "density_g_per_cm3": 14.58, "volume_Å3_per_atom": 15.45, "magnetic_order": "none", "formation_energy_with_spin_orbit_eV_per_atom": -0.489, "band_gap_with_spin_orbit_eV": 0.0, "states_at_fermi_level_with_spin_orbit_per_eV_per_atom": 0.42, "dimensions_of_bonding": 3, "is_polar": false, "nearest_neighbours_Å": {"Co–Co": 2.48, "P–P": 2.48, "Ta–Co": 2.56}, "neighbours": {"Ta": "2 Co at 2.56 Å, 2 P at 2.65 Å and 11 Ta at 2.81 to 3.30 Å", "Co": "2 Co at 2.48 Å and 8 Ta at 2.56 Å", "P": "2 P at 2.48 Å and 8 Ta at 2.65 Å"}, "lowest_mixture_of_other_formulas": [{"formula": "Ta3P", "space_group": "P4_2/nbc", "share_of_atoms": 0.667, "formation_energy_eV_per_atom": -0.669, "structure_is_from": "the Materials Project"}, {"formula": "TaCo", "space_group": "Pm-3m", "share_of_atoms": 0.333, "formation_energy_eV_per_atom": -0.207, "structure_is_from": "the Materials Project"}], "energy_above_that_mixture_meV_per_atom": 37}, "structure": {"cell": {"a": 6.109, "c": 4.967}, "sites": [["Ta", "8m", 0.1566, 0.3319, 0], ["Co", "2a", 0, 0, 0.25], ["P", "2c", 0.5, 0.5, 0.25]], "relaxed_in": "r²SCAN", "before_relaxation": {"source": "a calculated one from the Materials Project", "space_group": "P4/mcc", "cell": {"a": 6.133, "c": 5.011}, "sites": [["Ta", "8m", 0.1591, 0.3327, 0], ["Co", "2a", 0, 0, 0.25], ["P", "2c", 0.5, 0.5, 0.25]]}}, "notes_on_the_results": {"notes": ["The formation energy is relative to bcc Ta, ferromagnetic fcc Co (lower in r²SCAN than its usual form) and black P (measured enthalpies start from red P or else from white P, which lies higher).", "The crystal lies 109 meV per atom above another structure of this formula, one built by analogy with a form of Ta₄CoNi, in space group I422. That structure has a formation energy of −0.586 eV per atom and 15.4 Å³ per atom, and is listed with 6 atoms in its primitive cell. On its own mesh of k-points, that structure's gap is zero in r²SCAN.", "The relaxed crystal is itself among the listed phases, one from the Materials Project, and the Materials Project or the COD lists a sample in its space group.", "No lower state came from starting with parallel or opposed spins."]}, "run_times": {"relaxation_and_ground_state": ["Our DFT code, r²SCAN single point, 7 runs (12 atoms): from 6 s (192 k-points, light settings) to 35 s (160 k-points, spin-polarised, light settings) on 4 vCPUs, summing to 1.9 min.", "Our DFT code, r²SCAN single point, 2 runs (12 atoms): 3 s (448 k-points) and 3 s (160 k-points, spin-polarised, light settings) on one H100 GPU.", "Our DFT code, r²SCAN single point, 4 runs (24 atoms, spin-polarised, light settings): from 10 s (96 k-points) to 20 s (80 k-points) on 16 vCPUs, summing to 53 s.", "Our DFT code, r²SCAN relaxation (12 atoms, 200 k-points, 7 steps): 15 s on 4 vCPUs (AMD EPYC 9R45).", "Our DFT code, r²SCAN relaxation (12 atoms, 448 k-points, 4 steps): 9 s on 16 vCPUs (AMD EPYC 9R45).", "Our DFT code, r²SCAN single point with band energies (12 atoms, 250 k-points, bands at 138 k-points): 45 s on 4 vCPUs (Intel Xeon Platinum 8375C).", "Our DFT code, r²SCAN single point with density of states (12 atoms, 108 k-points, 864-point k-mesh for the density of states): 15 s on 4 vCPUs (Intel Xeon Platinum 8488C).", "Our DFT code, r²SCAN+SOC single point with density of states (12 atoms, 108 k-points, 864-point k-mesh for the density of states): 3 s on one H100 GPU.", "Together these used 29 vCPU-minutes and 9 s of an H100."]}}